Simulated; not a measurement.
{"formula": "Y6AlSi2", "space_group": "Immm", "property": "a calculation that gave no result", "of": {"calculation": "the spins' linear response", "settings": {"transition": "Curie", "functional": "r2SCAN"}}, "method": {"name": "the spins' linear response, for the crystal as relaxed in r²SCAN", "program": "dft"}, "caution": "The crystal's structure or ground state is in some doubt; see the notes after the results.", "structure": {"cell": {"a": 9.509, "b": 9.657, "c": 10.226}, "sites": [["Y", "8l", 0, 0.1985, 0.2424], ["Y", "8m", 0.2959, 0, 0.3222], ["Y", "8n", 0.2715, 0.1804, 0], ["Al", "2a", 0, 0, 0], ["Al", "2c", 0.5, 0.5, 0], ["Si", "4g", 0, 0.3657, 0], ["Si", "4j", 0.5, 0, 0.1161]], "relaxed_in": "r²SCAN", "starting_structure": "a calculated one from the Alexandria database"}, "ground_state": {"method": "r²SCAN", "program": "dft", "energy_above_hull_meV_per_atom": 6, "magnetic_order": "ferromagnetic", "kind_of_order_is_decided_in_this_method": false}, "notes_on_the_results": {"notes": ["The calculation in r²SCAN gave no ordering temperature. The response couldn't be completed, as happens where a moment dies on the finer mesh or the state is unstable, so there are no values.", "The remaining notes are on the crystal's structure and ground state.", "DFT often gives a metal weak moments that the real one lacks, so this one's may not be real."]}, "run_times": {"this_calculation": ["r²SCAN single point (18 atoms, 32 k-points, spin-polarised, light settings): 22 s on 4 vCPUs (AMD EPYC).", "r²SCAN single point with exchange couplings, stopped by an error (18 atoms, 192 k-points, spin-polarised): 3.8 min on 16 vCPUs (AMD EPYC).", "Together these used 62 vCPU-minutes."]}}